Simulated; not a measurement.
{"formula": "RbK4I4Br", "space_group": "I4/m", "property": "orbital make-up of the electronic states", "method": {"name": "r²SCAN+rVV10, with Löwdin's projections of the states", "program": "our DFT code", "known_error": "In our tests on 61 crystals, our DFT code and VASP agreed within 0.05 eV on a centre and 1 point on a share nine times in ten, but another choice of orbitals often changes a share by 10 to 60% of itself, and typically moves a centre by 0.1 eV, or by 0.3 for an early metal's d and 0.7 for a metal's p."}, "notes": ["Our DFT code projects the states on free atoms' orbitals, made orthogonal by Löwdin's method, and our own script averages over energy, so counts and shares are approximate.", "A shell's centre is the mean energy of the middle 80% of its filled states, over all its element's atoms, and its marks are the means around their 10% and 90% points. Its count includes its share of the bonds, so a formally empty shell has one too.", "Energies are from the valence-band top, and states are counted down to −17 eV. A shell may have gaps between its marks, so its centre is a mean and needn't be a level. Weight in a distant band can pull a mark far out, and the centre too.", "The shares of the highest filled and the lowest empty state are means over any states that are degenerate with them. Those within 0.3 eV can differ, since a flatter band nearby can outweigh that state.", "These states are calculated without spin–orbit coupling, which would split Br 4p, I 5p and Rb 4p.", "The remaining notes are on the crystal's structure and ground state.", "The gap of a halide in r²SCAN+rVV10 is typically 25 to 35% too narrow, by our tests.", "With spin–orbit coupling a gap in r²SCAN+rVV10 is usually too narrow, so it needn't be nearer the real one than the gap without."], "caution": "Some of these results are doubtful; see the notes after them.", "structure": {"cell": {"a": 11.04, "c": 6.966}, "sites": [["Rb", "2a", 0, 0, 0], ["K", "8h", 0.2118, 0.4009, 0], ["I", "8h", 0.0988, 0.6927, 0], ["Br", "2b", 0, 0, 0.5]], "relaxed_in": "r²SCAN+rVV10", "starting_structure": "a calculated one, made by putting other elements into a structure from the Materials Project or the Crystallography Open Database and relaxing it with the learned potential PET-OMat"}, "values": {"filled_shells": {"Rb 4p": {"electrons_per_atom": 6.0, "centre_eV": -9.29, "lower_mark_eV": -9.4, "upper_mark_eV": -9.3}, "K 3p": {"electrons_per_atom": 6.0, "centre_eV": -12.21, "lower_mark_eV": -12.3, "upper_mark_eV": -12.1}, "I 5p": {"electrons_per_atom": 5.7, "centre_eV": -0.52, "lower_mark_eV": -1.1, "upper_mark_eV": -0.2}, "Br 4p": {"electrons_per_atom": 5.8, "centre_eV": -1.0, "lower_mark_eV": -1.2, "upper_mark_eV": -0.6}}, "shares_within_0.3_eV_of_the_valence_band_top_percent": {"I 5p": 97, "Br 4p": 1, "the rest": 1}, "shares_within_0.3_eV_of_the_conduction_band_bottom_percent": {"I 5p": 2, "the rest": 98}, "shares_of_the_highest_filled_state_percent": {"I 5p": 95, "Br 4p": 4, "the rest": 1}, "shares_of_the_lowest_empty_state_percent": {"the rest": 100}}, "ground_state": {"method": "r²SCAN+rVV10", "program": "our DFT code", "energy_above_hull_meV_per_atom": 8, "magnetic_order": "none"}, "notes_on_the_results": {"notes": ["The highest energy at which Rb 4p holds most of the states is −9.26 eV, and the next band begins 7.85 eV above that. The highest energy at which K 3p holds most of the states is −12.06 eV, and the next band begins 1.25 eV above that.", "The rest of the states lies in shells that aren't named, such as most elements' outer s, or in no orbital, as between the atoms. At the conduction-band bottom it is so large that the named shells are a poor description. Most metals' empty p shells aren't projected on, so their neighbours' counts and shares take in part of that weight."]}, "run_times": {"this_property": ["Our DFT code, r²SCAN+rVV10 single point with density of states (10 atoms, 5×5×5 k-mesh, 10×10×10 k-mesh for the density of states): 23 s on 16 vCPUs (AMD EPYC)."]}}